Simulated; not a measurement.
{"formula": "ZrS3", "space_group": "P2_1/m", "property": "the electronic and static permittivities, Born charges and optical vibrations at Γ", "method": {"name": "the dielectric response, starting from the crystal as relaxed in r²SCAN+D4", "program": "our DFT code", "run_in": "r²SCAN+D4", "as_run": ["Our DFT code calculated the response to a field by perturbation theory in r²SCAN, and the vibrations at Γ from displacements in r²SCAN+D4, for the relaxed crystal."], "by_quantity": ["birefringence: r²SCAN, of the electrons alone, at long wavelengths; in size", "electronic permittivity: r²SCAN", "refractive index: r²SCAN, of the electrons alone, at long wavelengths"], "in_general": "Perturbation theory gives the electronic permittivity and, except in most magnets, the Born charges. Where it can't take the ground state's functional, another stands in. Harmonic vibrations give the ions' part. Against measurements, r²SCAN's electronic permittivity was typically 5% off (HSE06's 2%), at worst 31% high or 66% low, and the top frequency 3%. Across 120 crystals, r²SCAN's static permittivity was typically 4% off below 20, and 21% above. Our DFT code gives the electrons' response and force constants. A repeat uses VASP. Our own scripts take slopes where runs give only forces or Berry phases, impose symmetry and sum rules, find the modes, and apply Gonze and Lee's formulas."}, "notes": ["Our DFT code calculated the response to a field by perturbation theory in r²SCAN, and the vibrations at Γ from displacements in r²SCAN+D4, for the relaxed crystal."], "structure": {"cell": {"a": 5.155, "b": 3.64, "c": 9.075, "beta": 97.33}, "sites": [["Zr", "2e", 0.2156, 0.25, 0.3464], ["S", "2e", 0.0256, 0.25, 0.8265], ["S", "2e", 0.6254, 0.25, 0.8289], ["S", "2e", 0.7377, 0.25, 0.4462]], "relaxed_in": "r²SCAN+D4", "starting_structure": "a calculated one from the Materials Project"}, "values": {"electronic_permittivity": "6.86 (in r²SCAN)", "static_permittivity": 10.0, "refractive_index": "2.62 (in r²SCAN)", "birefringence": "0.583 (in r²SCAN)", "lowest_optical_vibration_at_Γ_in_cm⁻¹": 82, "highest_vibration_at_Γ_without_the_longitudinal_shift_in_cm⁻¹": 541, "highest_vibration_at_Γ_with_the_longitudinal_shift_in_cm⁻¹": 541}, "notes_on_the_results": {"notes": ["Electronic permittivity ε∞, with the ions held: 8.24 along b, and from 5.24 to 7.11 in the plane of a and c, with a mean of 6.86. Well below the gap and above the vibrations, the mean gives a refractive index of 2.620, and the birefringence is 0.583. Light that passes straight through the layers has indices of 2.667 and 2.871, which differ by 0.204.", "Born charges in e, as means over directions: Zr +3.54 (principal values +2.09, +2.82 and +5.69), S1 −0.84 (principal values −1.63, −0.79 and −0.09), S2 −0.79 (principal values −1.65, −0.71 and 0.00), S3 −1.91 (principal values −2.41, −2.23 and −1.09).", "Static permittivity, with the ions free and the cell held: 15.3 along b, and from 5.78 to 9.08 in the plane of a and c, with a mean of 10.0. For a field straight across the layers it is 5.78. Of the 3.18 that the ions add to the mean, 2.34 comes from the vibration at 242 cm⁻¹ (kinetic energy 50% Zr and 50% S) and 0.40 from that at 296 cm⁻¹ (59% S and 41% Zr). The lowest vibration that adds 0.1 or more is at 234 cm⁻¹ (100% S), and adds 0.24. The polar vibrations' mean frequency, weighted by what each adds and taken over inverse squares, is 250 cm⁻¹.", "Optical vibrations at Γ, without the longitudinal shift, run from 82 to 541 cm⁻¹, and number 21. The lowest one's kinetic energy is 74% S and 26% Zr, and the highest one's 99% S. With the field that a long polar wave brings, the highest frequency in any direction is 541 cm⁻¹."]}, "run_times": {"this_calculation": ["Our DFT code, r²SCAN+D4 finite-difference Γ-point phonons with their ground state (8 atoms, 96 k-points): 25 s on 16 vCPUs (AMD EPYC).", "Our DFT code, r²SCAN DFPT permittivity and Born charges with their ground state (8 atoms, 96 k-points, 96-point k-mesh for the density and further k-points of its own for the field's response): 18 s on 16 vCPUs (Intel Xeon).", "Together these used 11 vCPU-minutes."]}}